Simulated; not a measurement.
{"formula": "PtCuSi", "space_group": "F-43m", "property": "optical response and colour of a metal", "method": {"name": "r²SCAN", "program": "dft", "known_error": "In our tests on 21 metals, its reflectance near 633 nm missed the measured one by 4 percentage points in the median, but by 19 to 28 in copper, TiN and AuAl₂, and in an earlier test by 38 in VN."}, "notes": ["The spectrum is that of independent particles, without local fields or spin–orbit coupling. The free electrons' damping isn't calculated, but taken as 0.1 eV. The transitions between bands are smeared by 0.1 eV, and their lifetimes, which would smooth peaks and dips, are left out.", "A reflectance is a flat surface's at normal incidence, and the colour is that of its mirror reflection in daylight. They and ε are means over polarisations. The film is free-standing and has that mean ε, and the sunlight is AM1.5G. The sphere is far smaller than the wavelength, and a value for a range is a mean over photon energy.", "r²SCAN puts the filled d bands of Cu too high, so any transitions from them begin too low, in a true metal by some tenths of an eV.", "The lowest plasmon is taken as the first energy at which ε₁ rises through zero with an ε₂ under 2, or under 5 if that zero is sharp. The strongest peak of energy loss can lie far higher. Over 8 eV ε₁ often grazes zero, so the plasmon can be many eV wide, and another zero could have counted. Its energy hasn't been tested against measurement."], "structure": {"cell": {"a": 5.596}, "sites": [["Pt", "4a", 0, 0, 0], ["Cu", "4b", 0.5, 0.5, 0.5], ["Si", "4c", 0.25, 0.25, 0.25]], "relaxed_in": "r²SCAN", "starting_structure": "a calculated one from the Open Quantum Materials Database"}, "values": {"unscreened_plasma_energy_of_free_electrons_eV": 8.59, "lowest_plasmon_eV": 20.51, "interband_onset_eV": null, "reflectance_percent": {"450 nm": 58, "550 nm": 78, "633 nm": 90, "650 nm": 91}, "permittivity_at_633_nm": {"ε1": -16, "ε2": 3.7}, "interband_ε2": {"0.5 eV": 68, "0.75 eV": 33, "1 eV": 27, "1.25 eV": 13, "1.5 eV": 6.0, "2 eV": 2.8, "3 eV": 3.6, "5 eV": 7.3}, "plasmonic_quality_−ε1/ε2_at_633_nm": 4.3, "colour_CIELAB": {"L*": 91, "a*": 2, "b*": 18, "C*": 18}, "sunlight_absorbed_by_an_opaque_piece_percent": 18, "daylight_through_a_10_nm_film_percent": 51, "absorption_of_a_small_sphere_in_water_um2_per_um3": {"400 to 700 nm": 37, "700 to 1350 nm": 1.0}, "mean_interband_ε2_from_800_to_2500_nm": 26}, "ground_state": {"method": "r²SCAN", "program": "dft", "energy_above_hull_meV_per_atom": 58, "magnetic_order": "none"}, "notes_on_the_results": {"notes": ["The mean ε₁ first rises through zero at 3.18 eV, but with an ε₂ of 4.3 that is too damped to count as a plasmon. With such a loss a zero counts only if its width is under a fifth of its energy, and this one's width is 1.01 eV. The lowest zero that is sharp, or has little loss, is the plasmon at 20.51 eV.", "Up to 8 eV, the mean ε₂ of the transitions between bands has local peaks of 70 at 0.5 eV and 11 at 4.5 eV. It is already over 1 at 0.3 eV, the lowest energy that is looked at, so no onset is given. A clear window, in which it stays under 1 just above the plasmon, is looked for only where the plasmon lies under 5 eV.", "Between 0.5 and 5 eV, a small sphere of it in water absorbs with its most prominent peak at 2.92 eV, where its cross-section for each volume is 76 μm² per μm³ and ε is −2.8 + 4.0i. The sphere's plasmon needs ε₁ near −3.5 and a small ε₂."]}, "run_times": {"this_property": ["r²SCAN single point with independent-particle optics (3 atoms, 11×11×11 k-mesh, 42 bands, k·p interpolation between the k-points): 20 s on 4 vCPUs (AMD EPYC)."]}}